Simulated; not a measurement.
{"formula": "LuCd2SbO6", "space_group": "R3", "property": "relaxed structure and formation energy", "method": {"name": "r²SCAN", "program": "dft", "known_error": "On oxides and halides in our tests, it missed measured formation enthalpies by 0.07 eV per atom and volumes by 1% on average. Its competing phases and elements may have used any of our builds. Put on one zero, their energies agreed within 0.13 meV per atom in nine of ten, but about one magnetic run in fifty ended in another state."}, "notes": ["A learned potential took the relaxation's first steps, and DFT finished it. No distortion of lower symmetry was looked for, except any that an order of spins or orbitals brings, so the crystal may be unstable against one.", "The values with spin–orbit coupling rest on a further run, with no atom moved. All the others leave it out.", "The hull is built from a list of measured and predicted phases of these elements, in the same method. Most of those were relaxed by a learned potential and then loosely by DFT, which in a few left the potential's cell as it was.", "A label such as Cd1 counts that element's sites, in the structure's order.", "Our list of phases has no other structure of this formula, so none was compared.", "The gap of an oxide of Zn, Cd, In or tetravalent Sn in r²SCAN is often half the real one."], "values": {"formation_energy_eV_per_atom": -2.084, "energy_above_hull_meV_per_atom": 0, "cohesive_energy_eV_per_atom": 4.69, "band_gap_eV": 2.38, "gap_is_direct": true, "least_direct_gap_eV": 2.38, "density_g_per_cm3": 7.98, "volume_Å3_per_atom": 12.86, "magnetic_order": "none", "formation_energy_with_spin_orbit_eV_per_atom": -2.078, "band_gap_with_spin_orbit_eV": 2.34, "least_direct_gap_with_spin_orbit_eV": 2.36, "dimensions_of_bonding": 3, "is_polar": true, "nearest_neighbours_Å": {"Sb–O": 1.98, "Lu–O": 2.17, "Cd–O": 2.21}, "neighbours": {"Lu": "6 O (3 at 2.17 and 3 at 2.25 Å) [LuO₆ octahedron, angles 85 to 97°]", "Cd1": "6 O (3 at 2.21 and 3 at 2.53 Å)", "Cd2": "6 O (3 at 2.23 and 3 at 2.54 Å)", "Sb": "6 O (3 at 1.98 and 3 at 2.01 Å) [SbO₆ octahedron, angles 86 to 95°]", "O1": "1 Sb at 2.01 Å, 1 Lu at 2.17 Å and 2 Cd at 2.21 and 2.54 Å", "O2": "1 Sb at 1.98 Å, 2 Cd at 2.23 and 2.53 Å and 1 Lu at 2.25 Å"}, "shortest_distances_of_other_pairs_Å": {"Cd–Sb": 3.23, "Lu–Cd": 3.24, "Lu–Sb": 3.97, "Cd–Cd": 3.97}, "lowest_mixture_of_other_formulas": [{"formula": "Cd2Sb2O7", "space_group": "Fd-3m", "share_of_atoms": 0.367, "formation_energy_eV_per_atom": -1.547, "structure_is_from": "the Materials Project"}, {"formula": "Lu3SbO7", "space_group": "C222_1", "share_of_atoms": 0.367, "formation_energy_eV_per_atom": -3.2, "structure_is_from": "the Materials Project"}, {"formula": "CdO", "space_group": "Fm-3m", "share_of_atoms": 0.267, "formation_energy_eV_per_atom": -1.257, "structure_is_from": "the Materials Project"}], "energy_above_that_mixture_meV_per_atom": -9}, "structure": {"cell": {"a": 5.567, "c": 14.372}, "sites": [["Lu", "3a", 0, 0, 0], ["Cd", "3a", 0, 0, 0.2251], ["Cd", "3a", 0, 0, 0.7291], ["Sb", "3a", 0, 0, 0.5044], ["O", "9b", 0.0331, 0.6296, 0.2574], ["O", "9b", 0.0606, 0.3414, 0.0982]], "relaxed_in": "r²SCAN", "before_relaxation": {"source": "a guess, made by putting other elements into another crystal's structure, and relaxing or resizing it with learned potentials", "space_group": "R3", "cell": {"a": 5.559, "c": 14.367}, "sites": [["Lu", "3a", 0, 0, 0], ["Cd", "3a", 0, 0, 0.2243], ["Cd", "3a", 0, 0, 0.7285], ["Sb", "3a", 0, 0, 0.5045], ["O", "9b", 0.0326, 0.6303, 0.2575], ["O", "9b", 0.0588, 0.34, 0.0983]]}}, "notes_on_the_results": {"notes": ["Through its 6 O, Lu shares a face with 1 Cd, edges with 3 Cd, and corners with 3 Cd and 6 Sb. Through its 6 O, Cd1 shares a face with 1 Lu, edges with 3 Sb, and corners with 3 Lu and 6 Cd (Cd–O–Cd 113 to 117°). Through its 6 O, Cd2 shares a face with 1 Sb, edges with 3 Lu, and corners with 6 Cd (Cd–O–Cd 113 to 117°) and 3 Sb. Through its 6 O, Sb shares a face with 1 Cd, edges with 3 Cd, and corners with 6 Lu and 3 Cd.", "The formation energy is relative to hcp Lu (ferromagnetic in r²SCAN, unlike the real metal; the moments lower that metal by about 25 meV per Lu atom), hcp Cd, rhombohedral Sb and O₂ molecules.", "The relaxed crystal is itself among the listed phases, one built by analogy with a form of Cd₂ScSbO₆.", "No moments survive from a start with parallel spins.", "The band gap is direct, at Γ."]}, "run_times": {"relaxation_and_ground_state": ["The learned potential PET-MAD, first guess at the structure, which DFT may not use (10 atoms): 12 s on 4 vCPUs (AMD EPYC).", "r²SCAN single point, 3 runs (10 atoms): from 10 s (4×4×4 k-mesh) to 31 s (7×7×7 k-mesh) on 4 vCPUs (Intel Xeon), summing to 57 s.", "r²SCAN relaxation (10 atoms, 4×4×4 k-mesh, 5 steps): 19 s on 4 vCPUs (Intel Xeon).", "r²SCAN single point with band energies, 3 runs (10 atoms, 4×4×4 k-mesh): from 9 s (bands at 3 k-points) to 23 s (bands at 89 k-points) on 4 vCPUs (Intel Xeon), summing to 42 s.", "r²SCAN+SOC single point with band energies (10 atoms, 4×4×4 k-mesh, bands at 9 k-points): 24 s on 4 vCPUs (Intel Xeon).", "Together these used 10 vCPU-minutes."]}}